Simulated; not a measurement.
{"formula": "C10H11Cl5N2Re", "space_group": "P2_1/m", "property": "band gap", "method": {"name": "HSE06, without phonons or spin–orbit coupling", "program": "dft", "known_error": "In our one test on a magnet of a 4d or 5d metal HSE06's gap was about 2 eV wider than the measured one, and in 44 magnetic insulators of 3d metals it missed by 0.7 eV on average."}, "notes": ["Whether the gap is direct is judged in the zone of the magnetic cell, which is twice as large as the crystal's primitive cell and folds its bands.", "Excitations within a partly filled d shell can absorb light far below this gap.", "Spin–orbit coupling, which is left out, may change this gap.", "The remaining notes are on the crystal's structure and ground state.", "The magnetic orders were compared without spin–orbit coupling, which is strong on Re, and can change which is lowest.", "r²SCAN+rVV10 can choose the wrong magnetic order, or give one to a crystal that really has none."], "caution": "The crystal's structure or ground state is in some doubt; see the notes after the results.", "structure": {"cell": {"a": 7.158, "b": 6.889, "c": 15.051, "beta": 103.03}, "sites": [["N", "2e", 0.151, 0.25, 0.3456], ["N", "2e", 0.324, 0.25, 0.9025], ["H", "2e", 0.0608, 0.25, 0.2824], ["H", "2e", 0.1261, 0.25, 0.9839], ["H", "2e", 0.1337, 0.25, 0.5643], ["H", "2e", 0.3687, 0.25, 0.1289], ["H", "2e", 0.3845, 0.25, 0.2865], ["H", "2e", 0.4878, 0.25, 0.58], ["H", "2e", 0.5437, 0.25, 0.8331], ["H", "2e", 0.618, 0.25, 0.4388], ["H", "2e", 0.7172, 0.25, 0.1251], ["H", "2e", 0.8021, 0.25, 0.9723], ["H", "2e", 0.9212, 0.25, 0.406], ["Re", "2e", 0.105, 0.25, 0.7798], ["C", "2e", 0.0757, 0.25, 0.4193], ["C", "2e", 0.195, 0.25, 0.505], ["C", "2e", 0.2771, 0.25, 0.9844], ["C", "2e", 0.3401, 0.25, 0.3505], ["C", "2e", 0.3922, 0.25, 0.5129], ["C", "2e", 0.4143, 0.25, 0.0651], ["C", "2e", 0.4654, 0.25, 0.4348], ["C", "2e", 0.511, 0.25, 0.8998], ["C", "2e", 0.6069, 0.25, 0.0627], ["C", "2e", 0.6546, 0.25, 0.9784], ["Cl", "2e", 0.8599, 0.25, 0.6451], ["Cl", "4f", 0.0558, 0.5082, 0.156], ["Cl", "4f", 0.2798, 0.0097, 0.7217]], "relaxed_in": "r²SCAN+rVV10", "starting_structure": "a measured one from the Crystallography Open Database"}, "values": {"band_gap_eV": 2.92, "gap_type": "direct", "least_direct_gap_eV": 2.92, "band_gap_with_spin_orbit_eV": null}, "ground_state": {"method": "r²SCAN+rVV10", "program": "dft", "energy_above_hull_meV_per_atom": 181, "band_gap_eV": 1.83, "band_gap_with_spin_orbit_eV": 1.66, "magnetic_order": "antiferromagnetic"}, "notes_on_the_results": {"notes": ["HSE06 with spin–orbit coupling isn't set up here for magnets. The change that the coupling makes in r²SCAN+rVV10 would leave a gap of 2.75 eV, but what it does to this partly filled shell there needn't hold in HSE06.", "The remaining notes are on the crystal's structure and ground state.", "The ground state's band edges weren't searched for again with spin–orbit coupling, so its gap with that may be too wide."]}, "run_times": {"this_property": ["HSE06 single point with band energies (116 atoms, 4 k-points, bands at 3 k-points, spin-polarised): 2.7 min on 32 vCPUs (Intel Xeon)."]}}